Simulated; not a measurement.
{"formula": "Li3AlH6", "space_group": "P2_1/c", "property": "band gap", "method": {"name": "HSE06, without phonons or spin–orbit coupling, but for the values that name the coupling", "program": "dft", "known_error": "In our tests on crystals other than halides to which it gave 4 to 6 eV, HSE06 missed 14 measured band gaps by 0.4 eV on average, nearly always too narrow, and 28 edges of absorption by as much, either way."}, "notes": ["HSE06's band edges were sought on its k-mesh, at points where the ground state's bands lie at or near their edges, and where its own levels pointed to a narrower gap. So a place that symmetry doesn't fix is usually taken from those bands, and is only rough.", "Coordinates of k are in the reciprocal axes of the conventional cell."], "caution": "The crystal's structure or ground state is in some doubt; see the notes after the results.", "structure": {"cell": {"a": 4.714, "b": 4.943, "c": 8.404, "beta": 123.34}, "sites": [["Li", "2a", 0, 0, 0], ["Li", "4e", 0.2148, 0.0547, 0.7274], ["Al", "2d", 0.5, 0, 0.5], ["H", "4e", 0.1501, 0.1768, 0.4562], ["H", "4e", 0.2431, 0.7108, 0.414], ["H", "4e", 0.3958, 0.0737, 0.2711]], "relaxed_in": "r²SCAN", "starting_structure": "a calculated one from the Open Quantum Materials Database"}, "values": {"band_gap_eV": 4.45, "gap_type": "indirect", "valence_top_at": "near k = (0.1, 0.08, −0.22)", "conduction_bottom_at": "zone-boundary point k = (0.5, 0, 0)", "least_direct_gap_eV": 4.87, "least_direct_gap_at": "near k = (0.5, 0.14, 0)", "band_gap_with_spin_orbit_eV": 4.44}, "ground_state": {"method": "r²SCAN", "program": "dft", "energy_above_hull_meV_per_atom": 11, "band_gap_eV": 4.01, "magnetic_order": "none"}, "notes_on_the_results": {"notes": ["The gap with spin–orbit coupling is HSE06's, less the 0.01 eV that the coupling takes from the gap in r²SCAN on this structure.", "The remaining notes are on the crystal's structure and ground state.", "The crystal lies 11 meV per atom above another structure of this formula, a measured one (COD 1531168) in space group R-3."]}, "run_times": {"this_property": ["HSE06 single point with band energies (20 atoms, 36 k-points, bands at 8 k-points): 7 s on 16 vCPUs (Intel Xeon).", "r²SCAN+SOC single point with band energies (20 atoms, 60 k-points, with a search for the band edges over many further k-points): 8 s on 16 vCPUs (Intel Xeon).", "Together these used 4.0 vCPU-minutes.", "Of these, the runs added for a study of the band edges with spin–orbit coupling (methods run: r²SCAN+SOC) used 2.1 vCPU-minutes.", "A calculation may also rest on runs that weren't added for it."]}}